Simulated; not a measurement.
{"formula": "SrMnN2", "space_group": "P2_1/c", "property": "magnetic ground state among collinear orders", "method": {"name": "r²SCAN", "program": "dft", "known_error": "On insulators without a U in our tests, it told rightly whether a magnet has a net moment or is an antiferromagnet in 124 of 135, missed measured ordered moments by 0.4 μB on average, and gave an order to 9 of 22 that really have none. Its competing phases and elements may have used one too. Put on one zero, their energies agreed within 0.13 meV per atom in nine of ten, but about one magnetic run in fifty ended in another state."}, "notes": ["The moments are spins alone, and a site's is that within a sphere whose radius is about 0.4 of its atom's shortest bond.", "A label such as N2 counts that element's sites, in the structure's order."], "caution": "Some of these results are doubtful; see the notes after them.", "values": {"magnetic_order": "antiferromagnetic", "kind_of_order_is_decided_in_this_method": true, "net_moment_μB_per_formula_unit": 0.0, "site_moments_μB": {"Mn": [1.9, -1.9], "N2": [0.09, -0.09]}, "list_of_orders": [{"order": "spins opposed in all of the Mn–Mn pairs at 2.45 Å, none at 3.22 Å and none at 5.43 Å", "energy_meV_per_magnetic_atom": -93}, {"order": "the ground state's order (spins opposed in all of the Mn–Mn pairs at 2.45 Å, none at 3.22 Å and all at 5.43 Å)", "energy_meV_per_magnetic_atom": -91}, {"order": "spins opposed in all of the Mn–Mn pairs at 2.45 Å, half at 3.22 Å and all at 5.43 Å", "energy_meV_per_magnetic_atom": -56}, {"order": "spins opposed in all of the Mn–Mn pairs at 2.45 Å, half at 3.22 Å and none at 5.43 Å", "energy_meV_per_magnetic_atom": -55}, {"order": "parallel spins", "energy_meV_per_magnetic_atom": 0}]}, "structure": {"cell": {"a": 6.028, "b": 7.492, "c": 5.522, "beta": 112.24}, "sites": [["Sr", "4e", 0.1597, 0.081, 0.3262], ["Mn", "4e", 0.3835, 0.6407, 0.4317], ["N", "4e", 0.2875, 0.0915, 0.9218], ["N", "4e", 0.2475, 0.712, 0.0885]], "relaxed_in": "r²SCAN", "starting_structure": "a calculated one from the Materials Project"}, "ground_state": {"method": "r²SCAN", "program": "dft", "energy_above_hull_meV_per_atom": 31}, "notes_on_the_results": {"notes": ["By their coarse meshes of k-points, the list's energies can be several meV off.", "Spins are opposed in all of the Mn–Mn pairs at 2.49 Å and in none at 3.21 Å. The spins form alternating (100) layers, 1.3 to 4.3 Å apart.", "This is the lowest state found from 20 collinear starts. The list's distances and energies, per Mn, are from rougher runs with fewer k-points, on the structure relaxed from parallel spins. With the two compared states relaxed and with the full k-points, this state lies 102 meV per Mn below parallel spins. The order that is lowest in the list ends 0.3 meV per Mn above this one. The list leaves out further states, from −13.1 up.", "Calculated moments can open a gap as narrow as this crystal's in one that is really a metal, as r²SCAN's do in TaSe₂, though a real gap may also be wider."]}}